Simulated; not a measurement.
{"formula": "BiMgVO5", "space_group": "P2_1/c", "property": "Bader charges", "method": {"name": "r²SCAN, with Bader's analysis of the density", "program": "our DFT code", "known_error": "In our tests on over 100 crystals, our DFT code's and VASP's mean charges of an element differed by 0.01 e in the median, and by about 0.3 e at most, in perchlorates, where our DFT code's match a calculation with all the electrons."}, "notes": ["Sites are numbered by element in the order of the structure's list, and are given only where an element's atoms differ by 0.05 e or more.", "A Bader charge is not an oxidation state: in a salt it's usually smaller, and in an alloy it also counts how the atoms share the space.", "Our own script averages the atoms' charges, and gives any maximum of the density on a bond between two like atoms of a non-metal or metalloid to those atoms.", "The values leave out spin–orbit coupling.", "The remaining notes are on the crystal's structure and ground state.", "With spin–orbit coupling a gap in r²SCAN is usually too narrow, so it needn't be nearer the real one than the gap without."], "caution": "The crystal's structure or ground state is in some doubt; see the notes after the results.", "structure": {"cell": {"a": 5.31, "b": 11.605, "c": 7.847, "beta": 113.03}, "sites": [["Bi", "4e", 0.0656, 0.0947, 0.1796], ["Mg", "4e", 0.4491, 0.079, 0.8236], ["V", "4e", 0.1897, 0.6492, 0.9732], ["O", "4e", 0.1493, 0.1729, 0.6311], ["O", "4e", 0.2373, 0.0261, 0.9837], ["O", "4e", 0.2569, 0.5731, 0.1741], ["O", "4e", 0.2958, 0.5699, 0.8261], ["O", "4e", 0.3261, 0.7145, 0.5155]], "relaxed_in": "r²SCAN", "starting_structure": "a calculated one from the Materials Project"}, "values": {"mean_charges_e": {"Bi": 1.98, "Mg": 1.77, "V": 2.26, "O": -1.2}, "charges_of_unlike_sites_e": {"O1": -1.13, "O2": -1.35, "O3": -1.17, "O4": -1.19, "O5": -1.17}, "mean_basin_volumes_Å3": {"Bi": 20.1, "Mg": 4.8, "V": 7.5, "O": 15.8}}, "ground_state": {"method": "r²SCAN", "program": "our DFT code", "energy_above_hull_meV_per_atom": 0, "magnetic_order": "none"}, "notes_on_the_results": {"notes": ["The remaining notes are on the crystal's structure and ground state.", "Learned potentials relaxed some other structures of this formula and put them higher, and DFT didn't calculate them, so one may still be lower.", "The ground state's band edges weren't searched for again with spin–orbit coupling, so its gap with that may be too wide.", "Without spin–orbit coupling, a wide gap in r²SCAN of an oxide of Bi is typically within about 10% of the measured edge of absorption."]}, "run_times": {"this_property": ["Our DFT code, r²SCAN single point with Bader charges (32 atoms, 108 k-points): 27 s on 16 vCPUs (AMD EPYC)."]}}